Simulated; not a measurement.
{"formula": "Hf2ZrNi4Sb4", "space_group": "I-42m", "property": "Seebeck coefficient against doping and temperature", "of": {"carriers": "holes"}, "method": {"name": "Boltzmann equation at a constant relaxation time, on r²SCAN's bands with spin–orbit coupling", "program": "The DFT code and BoltzTraP2 26.3.1", "known_error": "In our tests on 18 doped crystals with gaps under 1 eV in r²SCAN, it missed 76 measured coefficients by 24 μV/K in the median, and nine in ten by under 100."}, "notes": ["BoltzTraP2 interpolated the bands from 295 k-points that symmetry leaves distinct, and misses further points near the edges by about 2 meV.", "In an intermetallic compound of a transition metal, HSE06 can make the gap far too wide.", "Each mass is that of one parabolic band with as many holes and the same conductivity or Seebeck coefficient. Those are of the holes alone, and count the undoped crystal's own among them.", "The values without an axis are for grains of all orientations side by side.", "While one sign of carrier conducts, the coefficient depends on how the relaxation time changes with energy, and not on its length. The second set of values has scattering in proportion to the density of states, which in doped crystals missed measurements by more, nearly always falling short, and sometimes had the wrong sign.", "Doping only moves the Fermi level in the static crystal's bands, which is crude at 10²¹ per cm³. Phonon drag and polarons are left out, and whether the crystal can be so doped or so heated isn't calculated."], "caution": "Some of these results are doubtful; see the notes after them.", "structure": {"cell": {"a": 6.053, "c": 11.943}, "sites": [["Hf", "4d", 0, 0.5, 0.25], ["Zr", "2a", 0, 0, 0], ["Ni", "8i", 0.2399, 0.2399, 0.1298], ["Sb", "4c", 0, 0.5, 0], ["Sb", "4e", 0, 0, 0.2631]], "relaxed_in": "r²SCAN", "starting_structure": "a calculated one from the Open Quantum Materials Database"}, "values": {"net_doping_per_cm3": [1e+18, 1e+19, 1e+20, 1e+21], "seebeck_coefficient_microvolt_per_K": {"300 K": [629, 431, 241, 86], "600 K": [689, 524, 328, 144], "900 K": [-37, 400, 371, 182]}, "seebeck_coefficient_with_scattering_by_density_of_states_microvolt_per_K": {"300 K": [554, 357, 174, 46], "600 K": [593, 458, 264, 88], "900 K": [-237, 227, 311, 126]}, "seebeck_coefficient_by_axis_microvolt_per_K": {"a": {"300 K": [618, 420, 231, 80], "600 K": [691, 513, 317, 135], "900 K": [64, 435, 363, 174]}, "c": {"300 K": [712, 513, 307, 109], "600 K": [679, 566, 368, 171], "900 K": [-223, 299, 398, 205]}}, "conductivity_over_relaxation_time_1e18_per_ohm_m_s": {"300 K": [0.035, 0.35, 3.4, 28], "600 K": [0.028, 0.27, 2.7, 23], "900 K": [0.18, 0.26, 2.1, 18]}, "conductivity_over_relaxation_time_by_axis_1e18_per_ohm_m_s": {"a": {"300 K": [0.046, 0.46, 4.4, 33], "600 K": [0.034, 0.33, 3.2, 26], "900 K": [0.17, 0.29, 2.4, 20]}, "c": {"300 K": [0.012, 0.13, 1.4, 18], "600 K": [0.017, 0.16, 1.6, 16], "900 K": [0.19, 0.2, 1.4, 14]}}, "undoped_seebeck_coefficient_microvolt_per_K": {"600 K": -58, "900 K": -118}, "undoped_seebeck_coefficient_with_scattering_by_density_of_states_microvolt_per_K": {"600 K": -337, "900 K": -290}, "undoped_seebeck_coefficient_by_axis_microvolt_per_K": {"a": {"600 K": 152, "900 K": -19}, "c": {"600 K": -414, "900 K": -285}}, "undoped_conductivity_over_relaxation_time_1e18_per_ohm_m_s": {"600 K": 0.0076, "900 K": 0.18}, "undoped_conductivity_over_relaxation_time_by_axis_1e18_per_ohm_m_s": {"a": {"600 K": 0.0072, "900 K": 0.17}, "c": {"600 K": 0.0085, "900 K": 0.2}}, "undoped_carriers_of_each_sign_per_cm3": {"600 K": 1.3e+17, "900 K": 3.4e+18}, "fermi_level_below_the_valence_band_top_eV": {"300 K": [-0.12, -0.06, 0.0, 0.11], "600 K": [-0.31, -0.19, -0.07, 0.08], "900 K": [-0.42, -0.34, -0.17, 0.03]}, "conductivity_mass_in_electron_masses": {"300 K": [0.81, 0.81, 0.84, 1.0], "600 K": [1.0, 1.0, 1.1, 1.2], "900 K": [1.4, 1.4, 1.4, 1.5]}, "seebeck_mass_in_electron_masses": {"300 K": [2.9, 2.9, 2.9, 3.0], "600 K": [2.9, 2.9, 2.9, 2.9], "900 K": [2.8, 2.8, 2.8, 2.7]}, "highest_power_factor_over_relaxation_time_1e10_W_per_m_K2_s": {"300 K": 25, "600 K": 49, "900 K": 60}, "doping_at_that_power_factor_per_cm3": {"300 K": 4e+20, "600 K": 7e+20, "900 K": 1e+21}, "seebeck_coefficient_at_that_power_factor_microvolt_per_K": {"300 K": 142, "600 K": 170, "900 K": 182}, "gap_of_these_bands_eV": 0.8}, "ground_state": {"method": "r²SCAN", "program": "dft", "energy_above_hull_meV_per_atom": 0, "magnetic_order": "none"}, "notes_on_the_results": {"notes": ["The undoped crystal's own electrons and holes change the coefficient by 10 μV/K or more up to 10¹⁸ per cm³ at 600 K and up to 10¹⁹ at 900 K, and the second set's often at heavier doping and lower temperature too. Those values, of which some even have their sign reversed, hang on the gap, and on giving electrons and holes the same relaxation time. HSE06 gives these bands a gap of 0.87 eV.", "The bands have a gap of 0.80 eV, against a gap of 0.80 eV without spin–orbit coupling.", "Within 0.3 eV of their top, the valence bands have maxima at the zone-boundary point k = (0.5, 0.5, 0) (one valley), at Γ (one valley, shared by 3 bands, 0.03 eV lower) and at the zone-boundary point k = (0.5, 0.5, 0) (2 valleys, 0.25 eV lower). Here k is in the reciprocal axes of the conventional cell. Valleys with a barrier of under 15 meV between them count as one.", "The undoped values hang on the gap, and the coefficient above all on the assumption that electrons and holes have the same relaxation time. At 300 K the gap is too wide for the sums to give them.", "The highest power factor is sought among the dopings of 10¹⁷ to 10²¹ per cm³ that give the coefficient the carriers' own sign, and leave the Fermi level within 0.5 eV of the gap. At 900 K it is still rising at one of those limits.", "The remaining notes are on the crystal's structure and ground state.", "Without spin–orbit coupling, a narrow gap in r²SCAN of a compound of Sb, Te, Hg or Tl can be too wide as well as too narrow."]}, "run_times": {"this_property": ["r²SCAN+SOC single point with band energies, 3 runs (11 atoms, 5×5×5 k-mesh): from 33 s (bands at 27 k-points) to 2.3 min (bands at 183 k-points) on 16 vCPUs (AMD EPYC), summing to 4.2 min.", "BoltzTraP2, band interpolation and Boltzmann transport (11 atoms, 26 bands, 295 irreducible k-points): 10 s on 4 vCPUs (AMD EPYC).", "BoltzTraP2, band interpolation and search for valleys (11 atoms, 26 bands, 295 irreducible k-points): 5 s on 4 vCPUs (AMD EPYC).", "Together these used 68 vCPU-minutes."]}}